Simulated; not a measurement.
{"formula": "Zr2PdCu", "space_group": "Amm2", "property": "Bader charges", "method": {"name": "r²SCAN, with Bader's analysis of the density", "program": "our DFT code", "known_error": "In our tests on over 100 crystals, our DFT code's and VASP's mean charges of an element differed by 0.01 e in the median, and by about 0.3 e at most, in perchlorates, where our DFT code's match a calculation with all the electrons."}, "notes": ["Sites are numbered by element in the order of the structure's list, and are given only where an element's atoms differ by 0.05 e or more.", "A Bader charge is not an oxidation state: in a salt it's usually smaller, and in an alloy it also counts how the atoms share the space.", "Our own script averages the atoms' charges, and gives any maximum of the density on a bond between two like atoms of a non-metal or metalloid to those atoms.", "Electrons between the atoms, as in an electride, count as an atom's unless the density has a maximum there."], "caution": "The crystal's structure or ground state is in some doubt; see the notes after the results.", "values": {"mean_charges_e": {"Zr": 1.46, "Pd": -1.68, "Cu": -1.24}, "charges_of_unlike_sites_e": {"Zr1": 1.44, "Zr2": 1.49}, "mean_basin_volumes_Å3": {"Zr": 15.5, "Pd": 23.1, "Cu": 19.2}}, "structure": {"cell": {"a": 4.249, "b": 3.342, "c": 10.328}, "sites": [["Zr", "2a", 0, 0, 0], ["Zr", "2b", 0.5, 0, 0.2889], ["Pd", "2a", 0, 0, 0.7217], ["Cu", "2b", 0.5, 0, 0.5615]], "relaxed_in": "r²SCAN", "starting_structure": "a calculated one from the Alexandria database"}, "ground_state": {"method": "r²SCAN", "program": "our DFT code", "energy_above_hull_meV_per_atom": 34, "magnetic_order": "antiferromagnetic", "kind_of_order_is_decided_in_this_method": false}, "notes_on_the_results": {"notes": ["The remaining notes are on the crystal's structure and ground state.", "The magnetic order is undecided, since the lowest states are too close to rank with confidence. DFT often gives a metal weak moments that the real one lacks, so this one's may not be real."]}, "run_times": {"this_property": ["Our DFT code, r²SCAN single point with Bader charges (8 atoms, 1,500 k-points, spin-polarised): 3.4 min on 16 vCPUs (Intel Xeon)."]}}